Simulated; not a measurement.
{"formula": "FeRh2S4", "space_group": "Fd-3m", "property": "a calculation that gave no result", "of": {"calculation": "a calculation of field gradients", "settings": {"element": "S", "spin_orbit": false}}, "method": {"name": "a calculation of field gradients, for the crystal as relaxed in r²SCAN", "program": "dft"}, "notes": ["The remaining notes are on the crystal's structure and ground state.", "r²SCAN's large moments can open a gap in a chalcogenide or pnictide of Fe, Co or Ni that is really a metal, as FeSe is, though a real gap may also be over twice as wide.", "r²SCAN can choose the wrong magnetic order, or give one to a crystal that really has none."], "caution": "The crystal's structure or ground state is in some doubt; see the notes after the results.", "structure": {"origin_choice": 2, "cell": {"a": 9.891}, "sites": [["Fe", "8a", 0.125, 0.125, 0.125], ["Rh", "16d", 0.5, 0.5, 0.5], ["S", "32e", 0.2602, 0.2602, 0.2602]], "relaxed_in": "r²SCAN", "starting_structure": "a calculated one from the Materials Project"}, "ground_state": {"method": "r²SCAN", "program": "dft", "energy_above_hull_meV_per_atom": 0, "magnetic_order": "antiferromagnetic", "kind_of_order_is_decided_in_this_method": false}, "notes_on_the_results": {"notes": ["The electrons settled in another state when they were calculated again.", "The remaining notes are on the crystal's structure and ground state.", "Learned potentials relaxed some other structures of this formula and put them higher, and DFT didn't calculate them, so one may still be lower.", "The magnetic order is undecided, since the states that were compared may fill their orbitals differently.", "A distortion to a lower symmetry strains the crystal by up to 0.4% and shifts atoms by up to 0.01 Å, which is averaged out in the structure that is given."]}, "run_times": {"this_calculation": ["r²SCAN single point with electric field gradients, 3 runs (14 atoms, 192 k-points, spin-polarised): 71 s to 1.7 min each on 4 vCPUs (AMD EPYC), summing to 4.2 min."]}}